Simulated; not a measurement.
{"formula": "HfNi5", "space_group": "F-43m", "property": "phonon spectrum", "method": {"name": "harmonic phonons by finite displacements in r²SCAN", "program": "The DFT code for the forces and phonopy 4.13 for the interpolation, with our own scripts for the force constants and sums", "known_error": "In our tests on crystals that r²SCAN makes magnetic metals, the highest optical frequency at Γ, without any longitudinal shift, was typically 4% from the measured one and at worst 19% (12 crystals), but it gave a stable ferromagnet (hcp Co) a large imaginary mode in two programs."}, "notes": ["The force constants are from frozen waves at 6 distinct wavevectors, on a superlattice that is at least 13 Å across.", "The electrons are smeared by 0.15 eV, which weakens any anomaly that comes from the Fermi surface.", "The sums over the modes are given whether or not the crystal survives to each temperature, and leave out anharmonicity, thermal expansion, the electrons' part and the spins' part.", "The k-points can move a metal's low modes far: in our tests a denser mesh raised one by half in one metal, and made a large imaginary one real in another.", "The spectrum is that of this magnetic state, and weak moments that the real metal lacks could hide an instability.", "An instability that the Fermi surface causes between the calculated wavevectors could be missed, as could a weak one to a uniform strain.", "The Debye temperature is that of a Debye spectrum with the same mean frequency, and can lie far from the usual one, which rests on the sound waves.", "The dispersion's lines are in the reciprocal axes of the conventional cell, and run from Γ up to the wave that doubles the primitive cell. A point with * is interpolated, which is least sure for the lowest branches, and can make a real mode imaginary.", "The values leave out spin–orbit coupling.", "The remaining notes are on the crystal's structure and ground state.", "r²SCAN can give a metal moments that are too large, or that the real one lacks, and can choose the wrong order."], "caution": "The crystal's structure or ground state is in some doubt; see the notes after the results.", "structure": {"cell": {"a": 6.618}, "sites": [["Hf", "4a", 0, 0, 0], ["Ni", "4c", 0.25, 0.25, 0.25], ["Ni", "16e", 0.6237, 0.6237, 0.6237]], "relaxed_in": "r²SCAN", "starting_structure": "a calculated one from the Materials Project"}, "values": {"has_imaginary_modes": false, "highest_frequency_cm-1": 410, "optical_frequencies_at_gamma_cm-1": [107, 107, 107, 142, 142, 142, 151, 151, 151, 248, 248, 309, 309, 309, 410], "frequencies_at_zone_boundary_cm-1": {"L": [85, 85, 98, 111, 113, 113, 133, 133, 142, 197, 197, 217, 220, 220, 298, 298, 316, 387], "X": [90, 90, 111, 111, 115, 130, 133, 133, 187, 194, 204, 204, 226, 238, 274, 274, 351, 366]}, "dispersion_cm-1": {"(ζ, 0, 0)": {"ζ = 0": [0, 0, 0, 107, 107, 107, 142, 142, 142, 151, 151, 151, 248, 248, 309, 309, 309, 410], "ζ = 1/4*": [38, 38, 65, 111, 111, 117, 142, 142, 142, 151, 154, 154, 244, 248, 305, 305, 311, 406], "ζ = 1/2": [67, 67, 107, 115, 115, 136, 139, 139, 140, 169, 170, 170, 232, 247, 295, 295, 320, 396], "ζ = 3/4*": [84, 84, 113, 113, 114, 131, 135, 135, 166, 193, 193, 205, 213, 244, 282, 282, 335, 380], "ζ = 1": [90, 90, 111, 111, 115, 130, 133, 133, 187, 194, 204, 204, 226, 238, 274, 274, 351, 366]}, "(ζ, ζ, 0)": {"ζ = 0": [0, 0, 0, 107, 107, 107, 142, 142, 142, 151, 151, 151, 248, 248, 309, 309, 309, 410], "ζ = 1/4*": [49, 54, 87, 111, 116, 123, 139, 140, 142, 148, 156, 168, 241, 246, 302, 305, 311, 403], "ζ = 1/2": [85, 90, 107, 109, 132, 135, 137, 139, 151, 159, 174, 213, 222, 238, 292, 294, 322, 385], "ζ = 3/4*": [96, 100, 105, 105, 131, 132, 136, 150, 169, 179, 185, 215, 223, 238, 281, 282, 342, 366], "ζ = 1": [90, 90, 111, 111, 115, 130, 133, 133, 187, 194, 204, 204, 226, 238, 274, 274, 351, 366]}, "(ζ, ζ, ζ)": {"ζ = 0": [0, 0, 0, 107, 107, 107, 142, 142, 142, 151, 151, 151, 248, 248, 309, 309, 309, 410], "ζ = 1/8*": [31, 31, 59, 107, 114, 114, 141, 141, 142, 151, 151, 155, 246, 246, 307, 307, 309, 407], "ζ = 1/4*": [57, 57, 100, 106, 120, 120, 139, 140, 140, 161, 161, 176, 240, 240, 303, 303, 311, 400], "ζ = 3/8*": [76, 76, 101, 112, 116, 116, 135, 135, 139, 183, 183, 205, 230, 230, 299, 299, 314, 391], "ζ = 1/2": [85, 85, 98, 111, 113, 113, 133, 133, 142, 197, 197, 217, 220, 220, 298, 298, 316, 387]}}, "density_of_states": {"bin_width_cm-1": 25, "percent_of_modes": [0, 0, 2, 9, 15, 22, 7, 7, 8, 8, 0, 10, 4, 3, 2, 3, 0]}, "mean_frequency_cm-1": 188, "mean_frequency_by_element_cm-1": {"Hf": 116, "Ni": 202}, "debye_temperature_of_the_mean_frequency_K": 360, "widest_gap_cm-1": 26, "branch_groups": [{"branches": 14, "range_cm-1": [0, 248], "kinetic_energy_percent": {"Ni": 79, "Hf": 21}}, {"branches": 3, "range_cm-1": [274, 351], "kinetic_energy_percent": {"Ni": 100}}, {"branches": 1, "range_cm-1": [361, 410], "kinetic_energy_percent": {"Ni": 100}}], "zero_point_energy_meV_per_atom": 34.9, "vibrational_free_energy_meV_per_atom": {"50 K": 35, "100 K": 32, "200 K": 15, "298 K": -12, "600 K": -138, "1000 K": -364}, "vibrational_entropy_J_per_K_mol_atoms": {"50 K": 2.4, "100 K": 9.5, "200 K": 22.1, "298 K": 31.0, "600 K": 47.7, "1000 K": 60.3}, "isochoric_heat_capacity_J_per_K_mol_atoms": {"50 K": 6.1, "100 K": 14.6, "200 K": 21.1, "298 K": 23.1, "600 K": 24.4, "1000 K": 24.8}, "isochoric_specific_heat_at_298_K_J_per_g_K": 0.293, "mean_on_site_force_constant_N_per_m": {"Hf": 153, "Ni": 167}, "rms_displacement_along_one_axis_at_298_K_Å": {"Hf": 0.064, "Ni": 0.075}, "rms_displacement_along_one_axis_at_0_K_Å": {"Hf": 0.03, "Ni": 0.041}}, "ground_state": {"method": "r²SCAN", "program": "dft", "energy_above_hull_meV_per_atom": 19, "magnetic_order": "ferromagnetic"}, "notes_on_the_results": {"notes": ["The zone's boundary is listed only where a wave doubles the cell. The softest mode there has 59% of its kinetic energy on Ni and 41% on Hf, and moves the atoms mostly across the wavevector. Ni moves furthest.", "The forces are those of its calculated ferromagnetic order at 0 K.", "The remaining notes are on the crystal's structure and ground state.", "Learned potentials relaxed some other structures of this formula and put them higher, and DFT didn't calculate them, so one may still be lower."]}, "run_times": {"this_property": ["r²SCAN single point (6 atoms, 12×12×12 k-mesh, spin-polarised): 43 s on 4 vCPUs (AMD EPYC).", "r²SCAN single point, 24 runs (spin-polarised): from 68 s (6 atoms, 12×12×12 k-mesh) to 9.0 min (24 atoms, 432 k-points) on 16 vCPUs (AMD EPYC), summing to 2.0 h.", "phonopy, phonon spectrum and thermal properties from given force constants (6 atoms): 2 s on 4 vCPUs (AMD EPYC).", "phonopy, phonon density of states from given force constants (6 atoms): 2 s on 4 vCPUs (AMD EPYC).", "phonopy, phonon dispersion from given force constants (6 atoms): 1 s on 4 vCPUs (AMD EPYC).", "Together these used 32 vCPU-hours."]}}